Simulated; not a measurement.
{"formula": "C17H14O3", "space_group": "Cmc2_1", "property": "electric field gradients and quadrupole couplings", "method": {"name": "r²SCAN+rVV10", "program": "dft", "known_error": "In our tests on 74 crystals, 83 quadrupole couplings of various elements lay typically 10% from the measured ones, and within 25% four times in five, though small ones can be far off."}, "notes": ["The gradients are for atoms at rest. Vzz is the tensor's principal value of largest size. A coupling is the size of eQVzz/h, for the isotope's tabulated quadrupole moment Q (Stone, IAEA, INDC(NDS)-0833, 2021). A site's number counts its element's sites in the structure's order.", "Our tests had no ²H. Where water or a CH₃, NH₃ or NH₄ group turns, a measured coupling is an average, and can be far smaller.", "The remaining notes are on the crystal's structure and ground state.", "In a crystal of molecules, the gap in r²SCAN+rVV10 was typically 35 to 45% narrower than by G₀W₀ in our tests."], "caution": "Some of these results are doubtful; see the notes after them.", "structure": {"cell": {"a": 29.46, "b": 5.97, "c": 6.826}, "sites": [["C", "4a", 0, 0.0192, 0], ["C", "8b", 0.0401, 0.3402, 0.419], ["C", "8b", 0.0423, 0.1214, 0.4911], ["C", "8b", 0.0786, 0.471, 0.3938], ["C", "8b", 0.0849, 0.0383, 0.5394], ["C", "8b", 0.1206, 0.385, 0.4434], ["C", "8b", 0.1243, 0.1666, 0.5157], ["C", "8b", 0.1691, 0.0642, 0.5588], ["C", "8b", 0.2097, 0.2161, 0.5681], ["H", "4a", 0, 0.1257, 0.1297], ["H", "4a", 0, 0.1375, 0.8766], ["H", "8b", 0.0751, 0.3619, 0.8339], ["H", "8b", 0.0884, 0.1308, 0.0954], ["H", "8b", 0.1503, 0.4896, 0.4251], ["H", "8b", 0.203, 0.3633, 0.6585], ["H", "8b", 0.2177, 0.2758, 0.4205], ["H", "8b", 0.2388, 0.1249, 0.6242], ["O", "4a", 0, 0.4392, 0.3653], ["O", "8b", 0.1729, 0.1382, 0.0831]], "relaxed_in": "r²SCAN+rVV10", "starting_structure": "a measured one from the Crystallography Open Database"}, "values": {"sites": {"C1": {"Vzz_1e21_V_per_m2": -0.76, "asymmetry": 0.73}, "C2": {"Vzz_1e21_V_per_m2": -3.81, "asymmetry": 0.4}, "C3": {"Vzz_1e21_V_per_m2": 1.91, "asymmetry": 0.45}, "C4": {"Vzz_1e21_V_per_m2": 2.32, "asymmetry": 0.32}, "C5": {"Vzz_1e21_V_per_m2": 3.26, "asymmetry": 0.11}, "C6": {"Vzz_1e21_V_per_m2": 3.43, "asymmetry": 0.04}, "C7": {"Vzz_1e21_V_per_m2": 2.11, "asymmetry": 0.32}, "C8": {"Vzz_1e21_V_per_m2": 5.04, "asymmetry": 0.15}, "C9": {"Vzz_1e21_V_per_m2": -0.6, "asymmetry": 0.81}, "H1": {"Vzz_1e21_V_per_m2": 2.81, "asymmetry": 0.04, "isotope": "2H", "quadrupole_coupling_size_MHz": 0.194, "highest_NQR_line_MHz": 0.148}, "H2": {"Vzz_1e21_V_per_m2": 2.63, "asymmetry": 0.03, "isotope": "2H", "quadrupole_coupling_size_MHz": 0.182, "highest_NQR_line_MHz": 0.138}, "H3": {"Vzz_1e21_V_per_m2": 2.87, "asymmetry": 0.06, "isotope": "2H", "quadrupole_coupling_size_MHz": 0.198, "highest_NQR_line_MHz": 0.152}, "H4": {"Vzz_1e21_V_per_m2": 2.8, "asymmetry": 0.04, "isotope": "2H", "quadrupole_coupling_size_MHz": 0.194, "highest_NQR_line_MHz": 0.147}, "H5": {"Vzz_1e21_V_per_m2": 2.87, "asymmetry": 0.07, "isotope": "2H", "quadrupole_coupling_size_MHz": 0.198, "highest_NQR_line_MHz": 0.152}, "H6": {"Vzz_1e21_V_per_m2": 2.81, "asymmetry": 0.04, "isotope": "2H", "quadrupole_coupling_size_MHz": 0.194, "highest_NQR_line_MHz": 0.147}, "H7": {"Vzz_1e21_V_per_m2": 2.78, "asymmetry": 0.01, "isotope": "2H", "quadrupole_coupling_size_MHz": 0.192, "highest_NQR_line_MHz": 0.144}, "H8": {"Vzz_1e21_V_per_m2": 2.88, "asymmetry": 0.02, "isotope": "2H", "quadrupole_coupling_size_MHz": 0.199, "highest_NQR_line_MHz": 0.15}, "O1": {"Vzz_1e21_V_per_m2": 16.3, "asymmetry": 0.54, "Vzz_axis": "along a", "isotope": "17O", "quadrupole_coupling_size_MHz": 10.1, "highest_NQR_line_MHz": 2.88}, "O2": {"Vzz_1e21_V_per_m2": -18.2, "asymmetry": 0.26, "Vzz_axis": "at 89° to its shortest bond (to C)", "isotope": "17O", "quadrupole_coupling_size_MHz": 11.3, "highest_NQR_line_MHz": 3.33}}}, "ground_state": {"method": "r²SCAN+rVV10", "program": "dft", "energy_above_hull_meV_per_atom": 186, "magnetic_order": "none"}, "notes_on_the_results": {"notes": ["By Löwdin's projections, O1's p orbital along the axis of Vzz holds 1.26 electrons, and the two across it 1.71 each on average; O2's p orbital along the axis of Vzz holds 1.86 electrons, and the two across it 1.44 each on average. These counts move charge from anions to cations, so they compare only between sites with like neighbours, and to about 0.03 electron. In our tests such counts followed large changes of a gradient, but not always those of about 10%.", "Where the asymmetry is near 1, Vzz's sign and axis say little.", "The remaining notes are on the crystal's structure and ground state.", "Its volume ends 8% smaller than in the measured structure from which it began. The calculation leaves out thermal and zero-point expansion."]}, "run_times": {"this_property": ["r²SCAN+rVV10 single point with electric field gradients (68 atoms, 80 k-points): 23 s on 16 vCPUs (AMD EPYC).", "r²SCAN+rVV10 single point (68 atoms, 80 k-points): 34 s on 16 vCPUs (AMD EPYC).", "Together these used 15 vCPU-minutes."]}}